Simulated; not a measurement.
{"formula": "PuCBr", "space_group": "C2/m", "property": "Bader charges", "method": {"name": "r²SCAN+rVV10, with Bader's analysis of the density", "program": "our DFT code", "known_error": "In our tests on over 100 crystals, our DFT code's and VASP's mean charges of an element differed by 0.01 e in the median, and by about 0.3 e at most, in perchlorates, where our DFT code's match a calculation with all the electrons."}, "notes": ["A Bader charge is not an oxidation state: in a salt it's usually smaller, and in an alloy it also counts how the atoms share the space.", "Our own script averages the atoms' charges, and gives any maximum of the density on a bond between two like atoms of a non-metal or metalloid to those atoms.", "Electrons between the atoms, as in an electride, count as an atom's unless the density has a maximum there.", "The values leave out spin–orbit coupling.", "The remaining notes are on the crystal's structure and ground state.", "A partly filled 5f shell has several states in r²SCAN, and a calculation can end in one that is up to 0.1 eV per atom above the lowest, with another gap and another ranking of the magnetic orders. In our tests, r²SCAN's volumes for metals with moments on plutonium ran from 6% too small to 10% too large.", "The ground state's moments on plutonium are the spins alone, without the orbital moments that spin–orbit coupling brings. The real moments on plutonium, and their order, may be quite different, and in many such metals they vanish.", "DFT can miss strong correlation in the 5f bands of plutonium, so the real states at the Fermi level may be quite different.", "The ground state's two gaps alone don't show whether spin–orbit coupling has inverted the bands.", "Without a U, r²SCAN+rVV10 can turn an insulating oxide or halide with moments into a metal.", "r²SCAN+rVV10 can give a metal moments that are too large, or that the real one lacks, and can choose the wrong order."], "values": {"mean_charges_e": {"Pu": 1.72, "C": -1.07, "Br": -0.65}, "mean_basin_volumes_Å3": {"Pu": 19.3, "C": 12.3, "Br": 33.5}}, "structure": {"cell": {"a": 6.973, "b": 3.716, "c": 10.077, "beta": 93.8}, "sites": [["Pu", "4i", 0.1432, 0, 0.1497], ["C", "4i", 0.4263, 0, 0.0394], ["Br", "4i", 0.1717, 0, 0.6564]], "relaxed_in": "r²SCAN+rVV10", "starting_structure": "a calculated one from the Open Quantum Materials Database"}, "ground_state": {"method": "r²SCAN+rVV10", "program": "our DFT code", "energy_above_hull_meV_per_atom": 0, "magnetic_order": "antiferromagnetic"}, "run_times": {"this_property": ["Our DFT code, r²SCAN+rVV10 single point with Bader charges (12 atoms, 392 k-points, spin-polarised): 1.8 min on 16 vCPUs (Intel Xeon)."]}}